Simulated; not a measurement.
{"material": "amorphous Fe₈₉Hf₁₁", "nominal_atomic_percent": {"Fe": 89.0, "Hf": 11.0}, "how_its_cells_were_made": "The learned potential PET-OMat-S 1.0 cooled 4 melts of about 100 atoms (starting temperature 1600 to 1900 K) at 13 to 44 K/ps, with its pressure corrected to DFT's, to 45% of their starting temperature, and then to 300 K in a few ps. VASP, in r²SCAN at one k-point, with collinear spin from a ferromagnetic start, then relaxed each glass's atoms and volume at 0 K. So fast a quench leaves more disorder than a real glass has, and the composition may really crystallise or unmix.", "cell": "Number 2 of 4. One cell's values scatter about the glass's.", "atoms_in_the_cell": {"Fe": 89, "Hf": 11}, "structure": {"method": "A learned potential's quench, relaxed in r²SCAN by VASP.", "cubic_cell_side_angstrom": 10.927, "positions_angstrom": {"Fe": [[7.66, 10.48, 5.8], [5.64, 10.46, 7.43], [1.97, 3.79, 3.16], [4.18, 9.87, 0.29], [0.86, 10.03, 2.66], [3.98, 4.4, 8.39], [2.45, 2.7, 7.84], [7.9, 5.8, 8.59], [3.01, 6.85, 8.52], [4.67, 7.71, 6.73], [10.41, 0.42, 1.14], [1.5, 5.99, 4.35], [7.9, 5.94, 4.74], [2.12, 10.33, 5.16], [3.62, 1.06, 6.41], [7.96, 0.28, 1.48], [0.67, 7.56, 2.28], [7.13, 9.61, 3.3], [7.59, 7.26, 2.67], [6.3, 7.76, 4.68], [2.21, 1.8, 1.63], [3.58, 5.3, 10.6], [5.54, 0.0, 2.1], [2.18, 3.37, 5.54], [4.06, 7.52, 10.85], [0.96, 9.18, 7.35], [0.66, 7.18, 8.66], [3.28, 9.62, 7.23], [8.74, 8.43, 4.69], [7.01, 7.98, 9.7], [3.13, 2.75, 10.18], [10.19, 5.2, 8.63], [4.75, 8.79, 8.97], [4.46, 1.34, 0.49], [6.81, 8.82, 1.02], [8.99, 2.15, 3.05], [10.77, 10.25, 9.26], [6.08, 1.49, 5.95], [1.55, 4.61, 9.27], [3.47, 5.55, 6.37], [9.62, 9.12, 6.87], [8.78, 9.5, 10.76], [6.92, 1.06, 3.78], [0.3, 5.29, 2.12], [1.3, 5.16, 6.97], [1.45, 6.6, 10.93], [4.96, 1.95, 8.49], [3.3, 0.31, 9.09], [4.08, 6.92, 4.46], [9.36, 7.89, 8.89], [4.85, 8.3, 2.43], [0.24, 8.55, 4.57], [6.67, 2.46, 1.72], [3.98, 4.51, 4.27], [3.2, 10.69, 2.6], [7.86, 4.44, 10.55], [6.34, 3.47, 4.25], [2.53, 8.44, 3.64], [2.48, 8.64, 1.26], [9.44, 8.93, 2.23], [9.78, 0.94, 7.57], [10.33, 4.44, 10.9], [1.85, 10.86, 0.25], [0.21, 8.89, 0.28], [2.23, 8.93, 9.65], [5.37, 3.77, 10.36], [3.06, 6.2, 2.14], [8.13, 10.03, 8.37], [5.46, 6.23, 8.79], [9.0, 2.49, 0.61], [5.86, 5.52, 6.01], [10.92, 2.93, 1.91], [10.55, 4.15, 4.45], [9.01, 3.1, 8.89], [2.23, 7.68, 6.04], [5.82, 5.7, 3.29], [6.46, 3.84, 8.24], [9.86, 6.61, 3.51], [4.02, 1.86, 4.0], [8.94, 0.79, 9.91], [9.31, 10.82, 3.64], [7.4, 1.44, 7.92], [8.93, 1.65, 5.38], [7.01, 2.21, 10.23], [1.33, 0.66, 7.29], [10.63, 10.71, 5.58], [4.69, 3.32, 6.28], [1.78, 4.12, 0.72], [10.93, 3.07, 6.97]], "Hf": [[10.19, 6.58, 6.25], [9.3, 6.85, 0.45], [6.08, 6.12, 0.68], [8.41, 4.57, 2.39], [7.28, 7.83, 7.03], [4.82, 10.0, 4.8], [8.27, 3.96, 6.4], [0.5, 2.05, 9.88], [4.32, 3.66, 1.82], [6.29, 10.77, 10.08], [0.82, 1.52, 4.09]]}}, "density": {"method": "The volume that VASP's r²SCAN gave after the learned potential's quench.", "known_error": "Against 31 measured amorphous metals it was 3% high on average, and its root-mean-square error in a change was 9%.", "g_per_cm3": 8.82}}